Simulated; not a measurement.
{"formula": "La2Pd6As", "space_group": "C2/m", "property": "relaxed structure and formation energy", "method": {"name": "r²SCAN", "program": "dft", "known_error": "On alloys and other crystals with few anions or none in our tests, it missed measured formation enthalpies by 0.05 eV per atom and volumes by 1.5% on average. Its competing phases and elements may have used any of our builds. Put on one zero, their energies agreed within 0.13 meV per atom in nine of ten, but about one magnetic run in fifty ended in another state."}, "notes": ["A learned potential took the relaxation's first steps, and DFT finished it. No distortion of lower symmetry was looked for, except any that an order of spins or orbitals brings, so the crystal may be unstable against one.", "The hull is built from a list of measured and predicted phases of these elements, in the same method. Most of those were relaxed by a learned potential and then loosely by DFT, which in a few left the potential's cell as it was.", "In our tests the cohesive energies of 22 transition metals missed by 0.4 eV per atom on average, and a compound carries its elements' errors in proportion.", "The states at the Fermi level are averaged over about 0.1 eV.", "A label such as Pd1 counts that element's sites, in the structure's order.", "The formation energy is relative to double hcp La, fcc Pd (ferromagnetic in r²SCAN, unlike the real metal; the moments lower that metal by about 10 meV per Pd atom) and black As (not its usual form)."], "values": {"formation_energy_eV_per_atom": -0.824, "energy_above_hull_meV_per_atom": 55, "cohesive_energy_eV_per_atom": 4.75, "band_gap_eV": 0.0, "states_at_fermi_level_per_eV_per_atom": 0.7, "unenhanced_sommerfeld_coefficient_mJ_per_K2_per_mol_of_atoms": 1.65, "density_g_per_cm3": 9.59, "volume_Å3_per_atom": 19.06, "magnetic_order": "none", "dimensions_of_bonding": 3, "is_polar": false, "nearest_neighbours_Å": {"Pd–As": 2.5, "La–Pd": 2.97}, "neighbours": {"La": "11 Pd at 2.97 to 3.48 Å, 3 As (2 at 3.44 and 1 at 3.53 Å) and 3 La (1 at 3.83 and 2 at 3.97 Å)", "Pd1": "1 As at 2.50 Å, 7 Pd at 2.77 to 2.96 Å and 3 La (2 at 2.97 and 1 at 3.40 Å)", "Pd2": "1 As at 2.57 Å, 6 Pd at 2.77 to 2.96 Å and 4 La at 2.97 to 3.48 Å", "As": "6 Pd (2 at 2.50 and 4 at 2.57 Å) and 6 La (4 at 3.44 and 2 at 3.53 Å) [distorted AsPd₆La₆ icosahedron]"}, "lowest_mixture_of_other_formulas": [{"formula": "La2Pd8As", "space_group": "Amm2", "share_of_atoms": 0.489, "formation_energy_eV_per_atom": -0.758, "structure_is_by_analogy": true}, {"formula": "La4Pd12As", "space_group": "Im-3m", "share_of_atoms": 0.378, "formation_energy_eV_per_atom": -0.854, "structure_is_by_analogy": true}, {"formula": "LaPdAs", "space_group": "P6_3/mmc", "share_of_atoms": 0.133, "formation_energy_eV_per_atom": -1.398, "structure_is_from": "the Materials Project"}], "energy_above_that_mixture_meV_per_atom": 55}, "structure": {"cell": {"a": 9.937, "b": 5.708, "c": 6.223, "beta": 103.54}, "sites": [["La", "4i", 0.3648, 0, 0.1744], ["Pd", "4i", 0.1203, 0, 0.6889], ["Pd", "8j", 0.1395, 0.2551, 0.3148], ["As", "2a", 0, 0, 0]], "relaxed_in": "r²SCAN", "before_relaxation": {"source": "a calculated one from the Alexandria database", "space_group": "C2/m", "cell": {"a": 10.001, "b": 5.783, "c": 6.222, "beta": 103.4}, "sites": [["La", "4i", 0.3625, 0, 0.1721], ["Pd", "4i", 0.1226, 0, 0.6912], ["Pd", "8j", 0.1368, 0.2571, 0.3143], ["As", "2a", 0, 0, 0]]}}, "notes_on_the_results": {"notes": ["Through its 3 As, La shares edges with 3 La, and corners with 9 La (La–As–La 111 to 180°). That count leaves out Pd.", "Another structure of this formula, one built by analogy with a form of La₂Pd₆P, in space group R-3m, lies 28 meV per atom below the crystal. That structure has a formation energy of −0.853 eV per atom and 19.1 Å³ per atom, and is listed with 9 atoms in its primitive cell. On its own mesh of k-points, that structure's gap is zero in r²SCAN.", "The relaxed crystal is itself among the listed phases, one from Alexandria.", "No lower state came from starting with parallel spins."]}, "run_times": {"relaxation_and_ground_state": ["The learned potential PET-MAD, first guess at the structure, which DFT may not use (9 atoms): 13 s on 4 vCPUs (AMD EPYC).", "r²SCAN single point, 4 runs (9 atoms): from 14 s (180 k-points, light settings) to 27 s (180 k-points, spin-polarised, light settings) on 4 vCPUs (AMD EPYC), summing to 82 s.", "r²SCAN single point (9 atoms, 540 k-points): 12 s on 16 vCPUs (AMD EPYC).", "r²SCAN relaxation (9 atoms, 245 k-points, 5 steps): 13 s on 16 vCPUs (AMD EPYC).", "r²SCAN single point with band energies (9 atoms, 288 k-points, bands at 375 k-points): 18 s on 16 vCPUs (AMD EPYC).", "Together these used 18 vCPU-minutes."]}}